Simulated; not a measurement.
{"formula": "Ca5Al2Si3O14", "space_group": "C2/c", "property": "large polarons", "method": {"name": "r²SCAN, by Fröhlich's model and Feynman's solution of it, from the band masses, the Born charges and the vibrations at Γ", "program": "dft", "known_error": "In our tests on six simple semiconductors and halides, the electrons' coupling lay within 20% of the value that follows from measurements in five (listed by Devreese, arXiv:cond-mat/0004497) and was half of it in CuCl (whose measured phonon we took from memory), and holes, edges of d or f bands and compounds of Pb, Bi or Po weren't tested."}, "notes": ["Masses are in electron masses, at the polar phonons' energy from each band edge, and α is the Fröhlich coupling. The model leaves out short-range forces, which can trap a carrier whatever its α.", "Here k is in the reciprocal vectors of the cell that is given.", "The remaining notes are on the crystal's structure and ground state.", "The gap in r²SCAN is typically 20 to 30% too narrow, by our tests."], "values": {"electron_frohlich_coupling": 2.5, "electron_polaron_binding_meV": 191, "electron_polaron_mass_m_e": 0.91, "hole_frohlich_coupling": null, "hole_polaron_binding_meV": null, "hole_polaron_mass_m_e": null, "mean_longitudinal_polar_phonon_meV": 74}, "structure": {"cell": {"a": 9.044, "b": 5.173, "c": 21.584, "beta": 97.98}, "sites": [["Ca", "4e", 0, 0.1865, 0.25], ["Ca", "8f", 0.096, 0.2501, 0.5403], ["Ca", "8f", 0.2057, 0.2555, 0.861], ["Al", "8f", 0.0518, 0.245, 0.4018], ["Si", "4c", 0.25, 0.25, 0], ["Si", "8f", 0.1428, 0.2622, 0.684], ["O", "8f", 0.0371, 0.0357, 0.6477], ["O", "8f", 0.0626, 0.4652, 0.1605], ["O", "8f", 0.1035, 0.2243, 0.0487], ["O", "8f", 0.135, 0.4726, 0.9485], ["O", "8f", 0.1632, 0.2053, 0.7569], ["O", "8f", 0.1721, 0.0145, 0.4536], ["O", "8f", 0.2, 0.2547, 0.3453]], "relaxed_in": "r²SCAN", "starting_structure": "a calculated one from the Materials Cloud three-dimensional crystals database, as copied in the data set Massive Atomic Diversity"}, "ground_state": {"method": "r²SCAN", "program": "dft", "energy_above_hull_meV_per_atom": 57, "magnetic_order": "none"}, "notes_on_the_results": {"notes": ["ε∞ is 3.27 and ε₀ is 15.4, and 1/ε∞ − 1/ε₀, as a mean over directions, is 0.240. The longitudinal polar modes that screen most lie between 35 and 121 meV. One mean stands for them only roughly.", "Electrons, at Γ: the conductivity mass is 0.55, and α uses ⟨√m⟩² = 0.55. Summed over the polar modes, α is 2.50, and with a mean phonon of 74 meV the length √(ħ/2mω) is 9.7 Å. The polaron is bound by 191 meV, and its mass is 0.91.", "Holes, at Γ: the conductivity mass is 3.0, and α uses ⟨√m⟩² = 5.2, over 2 bands. Summed over the polar modes, α is 7.57, and with a mean phonon of 74 meV the length √(ħ/2mω) is 3.1 Å. The polaron is bound by 669 meV, and its mass is 390. With the band's anisotropy, the coupling is taken to add to the polaron's mass as α = 10.30 would in a round band. The bands' mixing, which is left out, would make the polaron heavier. By direction and band, the masses run from about 1.7 to 34 or more, so one mass stands for them only roughly. The polaron's binding and mass are unsure, since so strongly coupled a carrier may well trap itself and hop, which a large polaron's model doesn't describe. None of these numbers for the holes counts as a value, since in r²SCAN another valley at the zone-boundary point k = (0.5, 0.5, −0.5), or a flat stretch of the band, lies within 0.05 eV of their edge, and the model leaves that out."]}, "run_times": {"this_property": ["r²SCAN DFPT Γ-point phonons, permittivity and Born charges with their ground state (48 atoms, 25 k-points, further k-points of its own for the field's response): 2.1 min on 16 vCPUs (AMD EPYC).", "r²SCAN single point with band energies, 4 runs (48 atoms, 25 k-points): from 21 s (bands at 25 k-points) to 52 s (bands at 105 k-points) on 16 vCPUs (AMD EPYC), summing to 2.0 min.", "Together these used 66 vCPU-minutes."]}}